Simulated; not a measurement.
{"formula": "AgSn2SbSe4", "space_group": "P2/m", "property": "plasma frequency and Fermi velocity", "method": {"name": "r²SCAN+rVV10", "program": "The DFT code and BoltzTraP2 26.3.1", "known_error": "In our tests on 28 metals, its plasma frequencies missed the measured ones by 13% in the median and were mostly too high, most of all in the magnets Fe and FeSn, at 1.7 and 2.6 times the measured."}, "notes": ["BoltzTraP2 interpolated the bands from 2124 irreducible k-points. The sums over the Fermi surface are at 300 K, without spin–orbit coupling. The plasma frequency is Drude's, unscreened. All electrons are taken to have one mean free path λ, which isn't calculated. Correlations that make electrons heavier are left out.", "The remaining notes are on the crystal's structure and ground state.", "r²SCAN+rVV10 puts Cu's and Ag's filled d levels too high, so such a compound's gap is typically 0.6 to 1.1 eV too narrow, and can close."], "structure": {"cell": {"a": 7.079, "b": 4.188, "c": 7.126, "beta": 109.4}, "sites": [["Ag", "1a", 0, 0, 0], ["Sn", "1e", 0.5, 0.5, 0], ["Sn", "1g", 0.5, 0, 0.5], ["Sb", "1f", 0, 0.5, 0.5], ["Se", "2m", 0.2392, 0, 0.7535], ["Se", "2n", 0.2393, 0.5, 0.2441]], "relaxed_in": "r²SCAN+rVV10", "starting_structure": "a calculated one from the Alexandria database"}, "values": {"plasma_frequency_eV": 1.91, "rms_fermi_velocity_1e5_m_per_s": 5.29, "resistivity_times_mean_free_path_1e-16_ohm_m2": 79.2, "lowest_plasma_frequency_eV": 1.45, "highest_plasma_frequency_eV": 2.39, "resistivity_times_mean_free_path_along_best_axis_1e-16_ohm_m2": 58.8, "resistivity_times_mean_free_path_along_worst_axis_1e-16_ohm_m2": 113}, "ground_state": {"method": "r²SCAN+rVV10", "program": "dft", "energy_above_hull_meV_per_atom": 51, "magnetic_order": "none"}, "notes_on_the_results": {"notes": ["The plasma frequency is 2.39 eV along b, 1.78 at 2° from [101] and 1.45 at 3° from [10−1], with a root mean square of 1.91. On their own k-mesh, these sums have 0.12 states per eV and atom at the Fermi level.", "The resistivity times λ is 58.8 × 10⁻¹⁶ Ω m² along b, 82.9 at 3° from [101] and 113 at 3° from [10−1], with a harmonic mean of 79.2."]}, "run_times": {"this_property": ["r²SCAN+rVV10 single point with band energies, 8 runs (8 atoms, 240 k-points): from 11 s (bands at 110 k-points) to 30 s (bands at 1,062 k-points) on 16 vCPUs (AMD EPYC), summing to 2.4 min.", "BoltzTraP2, band interpolation and Boltzmann transport, 4 runs (8 atoms, 5 bands): from 4 s (110 irreducible k-points) to 30 s (2,124 irreducible k-points) on 4 vCPUs (AMD EPYC), summing to 49 s.", "Together these used 42 vCPU-minutes."]}}